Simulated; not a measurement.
{"formula": "TlCuAsO4", "space_group": "C2/c", "property": "refractive index and optical absorption", "method": {"name": "r²SCAN by independent particles, moved to HSE06's gap, without excitons, local fields, phonons or spin–orbit coupling", "program": "dft", "known_error": "We have no test on magnets, and in our tests on 54 other crystals with direct gaps over 1.2 eV, it missed the refractive index measured below the gap by 3% on average."}, "notes": ["The onsets share the error of HSE06's gap. In our tests on nine magnetic oxides of copper, HSE06's gap was always wider than the measured one, by 1.4 eV on average.", "Coordinates of k are in the reciprocal axes of the conventional cell.", "The remaining notes are on the crystal's structure and ground state.", "r²SCAN can choose the wrong magnetic order, or give one to a crystal that really has none."], "caution": "Some of these results are doubtful; see the notes after them.", "structure": {"cell": {"a": 6.904, "b": 7.112, "c": 18.327, "beta": 93.1}, "sites": [["Tl", "8f", -0.0004, 0.2029, 0.0624], ["Cu", "8f", 0.249, 0.0768, 0.7496], ["As", "8f", 0.0227, 0.3266, 0.8543], ["O", "8f", 0.1087, 0.1271, 0.6592], ["O", "8f", 0.1088, 0.473, 0.1602], ["O", "8f", 0.131, 0.3323, 0.9374], ["O", "8f", 0.1949, 0.3266, 0.7881]], "relaxed_in": "r²SCAN", "starting_structure": "a calculated one from the Materials Project"}, "values": {"refractive_index_at_long_wavelengths": 1.92, "electronic_permittivity": 3.69, "refractive_index_at_589_nm": 1.98, "refractive_index_at_589_nm_by_polarisation": {"at 29° from a": 1.87, "at 32° from c": 2.02, "along b": 2.04}, "birefringence_at_long_wavelengths": 0.128, "birefringence_at_589_nm": 0.169, "abbe_number": 19, "onset_of_direct_absorption_at_1_per_μm_eV": 3.46, "onset_above_band_gap_eV": 0.08, "onset_of_direct_absorption_at_10_per_μm_eV": 3.58, "direct_absorption_at_589_nm_per_μm": 0, "efficiency_of_an_ideal_solar_cell_0.5_μm_thick_by_direct_absorption_percent": 1.4}, "ground_state": {"method": "r²SCAN", "program": "dft", "energy_above_hull_meV_per_atom": 0, "magnetic_order": "antiferromagnetic"}, "notes_on_the_results": {"notes": ["Every transition is moved up by 1.80 eV, which makes the least direct gap 3.46 eV, as in HSE06. The band gap in HSE06 is 3.38 eV, and without phonons nothing is absorbed between the two.", "The transition across r²SCAN's least direct gap, at the zone-boundary point k = (0.5, 0.5, 0), is weak: its Kane energy 2|p|²/m is 0.12 eV, as a mean over polarisations. The first transition at that point whose mean Kane energy is 1 eV or more lies 2.77 eV higher.", "Some polarisation reaches 1 per μm at 3.46 eV, and at 3.56 eV all of them do, a spread of 0.10 eV. The first polarisation lies along b and the last at 38° from a, 90° apart.", "Up to 10 eV, the mean ε₂, smoothed, has peaks of 1.6 at 3.7 eV, 1.9 at 5.1 eV and 4.0 at 7.2 eV.", "The shift exceeds the gap that it corrects, so the strength of the absorption near the edge is uncertain. Where that absorption is strong, the index is uncertain too, even at long wavelengths. In a magnet one shift for all transitions is crude, and those within an ion's own shell, which colour many such crystals, are missing. Local fields, which are strong in a molecule or a molecular ion, would lower the index most along its bonds, and can halve the birefringence. If p, d or f levels of Tl form a band edge, spin–orbit coupling mixes them, which can brighten a weak or forbidden transition, though not one that parity forbids, and can shrink the spread between polarisations.", "The remaining notes are on the crystal's structure and ground state.", "Without a U, the gap in r²SCAN of a compound with moments on an open d shell can be several times too narrow."]}, "run_times": {"this_property": ["HSE06 single point with band energies (28 atoms, 18 k-points, bands at 5 k-points, spin-polarised): 2.3 min on 16 vCPUs (AMD EPYC).", "r²SCAN single point with independent-particle optics, 2 runs (28 atoms, 100 k-points, spin-polarised): 2.3 min (1 k-point for the optics, 42 empty bands) and 59 min (92 empty bands) on 16 vCPUs (AMD EPYC).", "Together these used 17 vCPU-hours."]}}